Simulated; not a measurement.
{"formula": "Zr4V4Ni3Ru", "space_group": "Amm2", "property": "orbital make-up of the electronic states", "method": {"name": "r²SCAN, with Löwdin's projections of the states", "program": "our DFT code", "known_error": "In our tests on 61 crystals, our DFT code and VASP agreed within 0.05 eV on a centre and 1 point on a share nine times in ten, but another choice of orbitals often changes a share by 10 to 60% of itself, and typically moves a centre by 0.1 eV, or by 0.3 for an early metal's d and 0.7 for a metal's p."}, "notes": ["Our DFT code projects the states on free atoms' orbitals, made orthogonal by Löwdin's method, and our own script averages over energy, so counts and shares are approximate.", "A shell's centre is the mean energy of the middle 80% of its filled states, over all its element's atoms, and its marks are the means around their 10% and 90% points. Its count includes its share of the bonds, so a formally empty shell has one too.", "Energies are from the Fermi level, and states are counted down to −12 eV, or −17 for Zr 4d and V 3d. A shell may have gaps between its marks, so its centre is a mean and needn't be a level. Weight in a distant band can pull a mark far out, and the centre too.", "Densities of states are of both spins, and are converged to about 5%, except beside narrow peaks and in dips. Those at the Fermi level are averaged over about 0.1 eV, so beside a steep edge they take in its tail.", "The rest of the states lies in shells that aren't named, such as most elements' outer s, or in no orbital, as between the atoms. Most metals' empty p shells aren't projected on, so their neighbours' counts and shares take in part of that weight.", "The remaining notes are on the crystal's structure and ground state.", "r²SCAN can give a metal moments that are too large, or that the real one lacks, and can choose the wrong order."], "caution": "The crystal's structure or ground state is in some doubt; see the notes after the results.", "values": {"filled_shells": {"Zr 4d": {"electrons_per_atom": 3.2, "centre_eV": -1.85, "lower_mark_eV": -3.9, "upper_mark_eV": -0.4}, "V 3d": {"electrons_per_atom": 3.9, "centre_eV": -1.5, "lower_mark_eV": -3.5, "upper_mark_eV": -0.3}, "Ni 3d": {"electrons_per_atom": 8.8, "centre_eV": -2.34, "lower_mark_eV": -3.5, "upper_mark_eV": -1.1}, "Ru 4d": {"electrons_per_atom": 7.3, "centre_eV": -2.89, "lower_mark_eV": -3.9, "upper_mark_eV": -1.5}}, "states_at_the_fermi_level_per_eV_per_atom": 0.78, "mean_states_per_eV_per_atom_in_ranges_from_the_fermi_level": {"−1.5 to 0 eV": 1.26, "−0.3 to 0 eV": 0.98, "0 to 0.3 eV": 0.79, "0 to 1.5 eV": 1.04}, "shares_at_the_fermi_level_percent": {"V 3d": 39, "Zr 4d": 28, "Ni 3d": 16, "Ru 4d": 3, "the rest": 15}, "states_at_the_fermi_level_per_eV_per_atom_of_its_element": {"Zr 4d": 0.66, "V 3d": 0.91, "Ni 3d": 0.49, "Ru 4d": 0.25}}, "structure": {"cell": {"a": 8.372, "b": 5.1, "c": 8.737}, "sites": [["Zr", "4c", 0.191, 0, 0], ["Zr", "4c", 0.3193, 0, 0.3324], ["V", "4c", 0.266, 0, 0.6686], ["V", "4d", 0, 0.2488, 0.253], ["Ni", "2b", 0.5, 0, 0.8397], ["Ni", "4e", 0.5, 0.2443, 0.0828], ["Ru", "2a", 0, 0, 0.4992]], "relaxed_in": "r²SCAN", "starting_structure": "a calculated one, made by putting other elements into a structure from the Materials Project or the Crystallography Open Database and relaxing it with the learned potential PET-OMat"}, "ground_state": {"method": "r²SCAN", "program": "our DFT code", "energy_above_hull_meV_per_atom": 60, "magnetic_order": "ferrimagnetic", "kind_of_order_is_decided_in_this_method": false}, "notes_on_the_results": {"notes": ["Within 1.5 eV of the Fermi level the density of states, per eV and atom and averaged over about 0.1 eV, is highest (1.54) at the lower end of that range. Within 1.5 eV of the Fermi level it is lowest (0.67) at +0.10 eV.", "The remaining notes are on the crystal's structure and ground state.", "The magnetic order is undecided, since the lowest states are too close to rank with confidence."]}, "run_times": {"this_property": ["Our DFT code, r²SCAN single point with density of states (12 atoms, 320 k-points, 1,800-point k-mesh for the density of states, spin-polarised): 2.9 min on 16 vCPUs (AMD EPYC)."]}}